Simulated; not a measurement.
{"formula": "La2Rh2Au", "space_group": "Cmmm", "property": "electron–phonon coupling and superconductivity", "method": {"name": "Harmonic phonons and their coupling to the electrons by linear response in PBEsol, with spin–orbit coupling, and then the isotropic Eliashberg equations, with an assumed μ* of 0.13, the conventional value (arXiv:cond-mat/9604124), which we take at the phonons' root mean square energy", "program": "dft", "known_error": "In our tests on 11 heavy superconductors it gave 0.4 to 3.4 times the measured transition temperatures, and typically 0.8 times."}, "notes": ["The mesh of phonons stands for a supercell 12 Å wide. The electrons' smearing of 0.4 eV, with which the phonons were calculated, can hide a weak charge-density wave. For the sums over the Fermi surface, the phonons and their coupling were interpolated onto a much denser mesh.", "Our own script gets the gap at 0 K, which is Δ and not 2Δ, from the isotropic transition by Mitrović's fit, the coherence length from that gap, and the penetration depth from λ and the plasma energy, as means over directions for a crystal without defects.", "It's in PBEsol since we don't run r²SCAN's linear response with spin–orbit coupling."], "caution": "Some of these results are doubtful; see the notes after them.", "values": {"electron_phonon_coupling_lambda": 0.77, "lambda_by_the_element_that_moves": {"La": 0.31, "Rh": 0.3, "Au": 0.16}, "three_lowest_branches_share_of_lambda_percent": 28, "most_strongly_coupled_share_of_the_zone_that_gives_half_of_lambda_percent": 36, "superconducting_temperature_K": 3.2, "superconducting_temperature_at_other_mu_star_K": {"0.10": 4.2, "0.16": 2.4}, "superconducting_temperature_anisotropic_K": 4.0, "superconducting_temperature_by_mcmillans_formula_K": 3.4, "superconducting_temperature_by_allen_and_dynes_formula_K": 3.6, "superconducting_gap_meV": 0.5, "gap_spread_percent": 92, "london_penetration_depth_nm": 78, "coherence_length_nm": 85, "sommerfeld_coefficient_with_phonon_enhancement_mJ_per_K2_per_mol_of_formula_units": 15, "states_of_both_spins_at_fermi_level_per_eV_per_atom": 0.73, "plasma_energy_eV": 3.4, "root_mean_square_fermi_speed_1e6_m_per_s": 0.36, "coupling_weighted_logarithmic_mean_phonon_energy_meV": 8.5, "coupling_weighted_root_mean_square_phonon_energy_meV": 10, "lambda_times_mean_square_phonon_energy_meV2": 83, "phonon_energy_below_which_half_of_lambda_lies_meV": 8.9, "highest_phonon_energy_meV": 22}, "structure": {"cell": {"a": 3.987, "b": 14.949, "c": 3.896}, "sites": [["La", "4i", 0, 0.137, 0], ["Rh", "4j", 0, 0.3177, 0.5], ["Au", "2c", 0.5, 0, 0.5]], "relaxed_in": "r²SCAN", "starting_structure": "a calculated one from the Alexandria database"}, "ground_state": {"method": "r²SCAN", "program": "dft", "energy_above_hull_meV_per_atom": 8, "magnetic_order": "none"}, "notes_on_the_results": {"notes": ["The values aren't for the structure given, but for the one to which it relaxes again in PBEsol without spin–orbit coupling, where its volume is 4.6% smaller.", "The density of states is averaged over much less than 0.1 eV, and a mean over that range differs from it.", "The anisotropic transition temperature is from equations that let the gap vary over the Fermi surface, and follow the density of states away from the Fermi level. At a quarter of that temperature, the middle 90% of the states at the Fermi level have gaps of 0.29 to 0.81 meV, a spread of 92% of their mean.", "With an eighth of the points on the mesh for the Fermi surface, λ comes out 2% lower, and the transition 0.1 K lower. The full mesh's density of states is within 3% of the converged one. The phonons' own mesh wasn't refined. The phonons were calculated directly at none of the wavevectors that would double the primitive cell, so an instability there could be missed."]}, "run_times": {"this_property": ["PBEsol single point, 2 runs (5 atoms): 9 s (72 k-points) and 29 s (800 k-points) on 4 vCPUs (Intel Xeon).", "PBEsol relaxation (5 atoms, 336 k-points, 8 steps): 27 s on 4 vCPUs (Intel Xeon).", "PBEsol+SOC DFPT electron–phonon coupling with its ground state, Boltzmann resistivity and Eliashberg equations (5 atoms, 405 k-points, 15-point q-mesh, 7,680-point fine k- and q-mesh): 1.7 h on 60 vCPUs (Intel Xeon).", "Together these used 103 vCPU-hours."]}}